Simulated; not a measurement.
{"formula": "Fe5Rh6Zn", "space_group": "Immm", "property": "plasma frequency and Fermi velocity", "method": {"name": "r²SCAN", "program": "The DFT code and BoltzTraP2 26.3.1", "known_error": "In our tests on 28 metals, its plasma frequencies missed the measured ones by 13% in the median and were mostly too high, most of all in the magnets Fe and FeSn, at 1.7 and 2.6 times the measured."}, "notes": ["BoltzTraP2 interpolated the bands from 1513 irreducible k-points. The sums over the Fermi surface are at 300 K, without spin–orbit coupling. The plasma frequency is Drude's, unscreened. All electrons are taken to have one mean free path λ, which isn't calculated. Correlations that make electrons heavier are left out.", "These are the figures of the magnetic order that is given, and can change much with that order.", "The remaining notes are on the crystal's structure and ground state.", "r²SCAN puts the magnetic metals Cr, Fe and Co too low in energy beside many of their compounds, so one that has been made can seem unstable, most of all where that element is among its competing phases.", "r²SCAN can give a metal moments that are too large, or that the real one lacks, and can choose the wrong order."], "caution": "The crystal's structure or ground state is in some doubt; see the notes after the results.", "structure": {"cell": {"a": 4.237, "b": 5.972, "c": 12.701}, "sites": [["Fe", "2a", 0, 0, 0], ["Fe", "4i", 0, 0, 0.3346], ["Fe", "4j", 0.5, 0, 0.1664], ["Rh", "4h", 0, 0.2533, 0.5], ["Rh", "8l", 0, 0.2483, 0.1684], ["Zn", "2d", 0.5, 0, 0.5]], "relaxed_in": "r²SCAN", "starting_structure": "a calculated one from the Alexandria database"}, "values": {"plasma_frequency_eV": 4.71, "rms_fermi_velocity_1e5_m_per_s": 4.43, "resistivity_times_mean_free_path_1e-16_ohm_m2": 15.7, "lowest_plasma_frequency_eV": 4.62, "highest_plasma_frequency_eV": 4.84, "resistivity_times_mean_free_path_along_best_axis_1e-16_ohm_m2": 13.5, "resistivity_times_mean_free_path_along_worst_axis_1e-16_ohm_m2": 18.5, "spin_polarisation_of_current_percent": 75}, "ground_state": {"method": "r²SCAN", "program": "dft", "energy_above_hull_meV_per_atom": 3, "magnetic_order": "ferromagnetic"}, "notes_on_the_results": {"notes": ["The plasma frequency is 4.84 eV along b, 4.67 along a and 4.62 along c, with a root mean square of 4.71.", "The resistivity times λ is 13.5 × 10⁻¹⁶ Ω m² along b, 15.9 along a and 18.5 along c, with a harmonic mean of 15.7.", "The mean plasma frequency is 4.41 eV for the majority spin and 1.66 eV for the minority spin, which add in squares. In these sums the two spins have 0.08 and 0.50 states per eV and atom, with root-mean-square velocities of 11.5 and 1.67 × 10⁵ m/s. With one relaxation time, the current's spin polarisation is 75%, in favour of the majority spin.", "The remaining notes are on the crystal's structure and ground state.", "The ground state leaves out spin–orbit coupling, which is strong on Rh, and can change or remove the moments, and with them the order and any gap."]}, "run_times": {"this_property": ["r²SCAN single point with band energies, 15 runs (12 atoms, 540 k-points, spin-polarised): from 22 s (bands at 303 k-points) to 41 s (bands at 221 k-points) on 16 vCPUs (AMD EPYC), summing to 8.2 min.", "BoltzTraP2, band interpolation and Boltzmann transport, 4 runs (12 atoms, 16 bands): from 30 s (93 irreducible k-points) to 46 s (1,513 irreducible k-points) on 4 vCPUs (AMD EPYC), summing to 2.4 min.", "Together these used 2.3 vCPU-hours."]}}